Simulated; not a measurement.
{"formula": "BaOs2P2", "space_group": "I4/mmm", "property": "optical response and colour of a metal", "method": {"name": "r²SCAN", "program": "dft", "known_error": "In our tests on 21 metals, its reflectance near 633 nm missed the measured one by 4 percentage points in the median, but by 19 to 28 in copper, TiN and AuAl₂, and in an earlier test by 38 in VN."}, "notes": ["The spectrum is that of independent particles, without local fields or spin–orbit coupling. The free electrons' damping isn't calculated, but taken as 0.1 eV. The transitions between bands are smeared by 0.1 eV, and their lifetimes, which would smooth peaks and dips, are left out.", "A reflectance is a flat surface's at normal incidence, and the colour is that of its mirror reflection in daylight. They and ε are means over polarisations. The film is free-standing and has that mean ε, and the sunlight is AM1.5G. The sphere is far smaller than the wavelength, and a value for a range is a mean over photon energy. The dip is the lowest clear local minimum from 390 to 750 nm, and its place is only rough.", "The lowest plasmon is taken as the first energy at which ε₁ rises through zero with an ε₂ under 2, or under 5 if that zero is sharp. The strongest peak of energy loss can lie far higher. Over 8 eV ε₁ often grazes zero, so the plasmon can be many eV wide, and another zero could have counted. Its energy hasn't been tested against measurement."], "values": {"unscreened_plasma_energy_of_free_electrons_eV": 3.32, "least_unscreened_plasma_energy_over_polarisations_eV": 2.1, "polarisation_of_plasmon_and_onset": "across c", "lowest_plasmon_eV": 13.7, "interband_onset_eV": null, "reflectance_percent": {"450 nm": 37, "550 nm": 34, "633 nm": 48, "650 nm": 50}, "permittivity_at_633_nm": {"ε1": 1.2, "ε2": 13}, "dip_in_reflectance": {"wavelength_nm": 420, "reflectance_percent": 34}, "interband_ε2": {"0.5 eV": 0.47, "0.75 eV": 4.9, "1 eV": 17, "1.25 eV": 18, "1.5 eV": 18, "2 eV": 12, "3 eV": 9.0, "5 eV": 6.3}, "colour_CIELAB": {"L*": 68, "a*": 8, "b*": 2, "C*": 8}, "sunlight_absorbed_by_an_opaque_piece_percent": 56, "daylight_through_a_10_nm_film_percent": 40, "width_of_hyperbolic_range_eV": 0.18, "absorption_of_a_small_sphere_in_water_um2_per_um3": {"400 to 700 nm": 17, "700 to 1350 nm": 5.2}, "mean_interband_ε2_from_800_to_2500_nm": 12}, "structure": {"cell": {"a": 4.052, "c": 12.276}, "sites": [["Ba", "2a", 0, 0, 0], ["Os", "4d", 0, 0.5, 0.25], ["P", "4e", 0, 0, 0.3435]], "relaxed_in": "r²SCAN", "starting_structure": "a calculated one from the Materials Project"}, "ground_state": {"method": "r²SCAN", "program": "dft", "energy_above_hull_meV_per_atom": 0, "magnetic_order": "none"}, "notes_on_the_results": {"notes": ["The free electrons' plasma energy is 3.32 eV (3.8 across c and 2.1 along c). The plasmon is given for light polarised across c, where the crystal conducts best. That polarisation's ε₁ first rises through zero at 0.71 eV, but with an ε₂ of 6.6 that is too damped to count as a plasmon. The lowest zero that is sharp, or has little loss, is the plasmon at 13.70 eV.", "Up to 8 eV, the mean ε₂ of the transitions between bands has local peaks of 19 at 1.6 eV, 12 at 2.6 eV, 13 at 3.3 eV and 8.0 at 5.8 eV. For light polarised across c, the ε₂ of the transitions between bands is already over 1 at 0.3 eV, the lowest energy that is looked at, so no onset is given. But it falls under 1 higher up. Counting only energies below 5 eV, it stays there longest from 0.40 eV, and that stretch ends at 0.65 eV. A clear window, in which it stays under 1 just above the plasmon, is looked for only where the plasmon lies under 5 eV.", "At 633 nm, by axis, ε is 4.5 + 14i across c and −5.5 + 9.7i along c. Depending on the polarisation, it reflects 44% across c and 57% along c, a contrast of 13 points.", "Between 0.5 and 5 eV, a small sphere of it in water absorbs with its most prominent peak at 2.12 eV, where its cross-section for each volume is 20 μm² per μm³ and ε is −1.8 + 6.0i for the polarisation that absorbs most. By 5 eV that cross-section has risen further, to 37. The sphere's plasmon needs ε₁ near −3.5 and a small ε₂.", "From 0.48 eV to 0.66 eV the crystal is hyperbolic: ε₁ is negative for one polarisation and positive for another, and in both larger in size than ε₂. The loss matters least at 0.53 eV, where ε is −27 + 9.8i across c and 9.3 + 3.3i along c. Its lower end is set by the positive ε₁, and just beyond it ε is 3.9 + 4.4i along c. Its upper end is set by the negative ε₁, and just beyond it ε is −4.9 + 6.1i across c."]}, "run_times": {"this_property": ["r²SCAN single point with independent-particle optics (5 atoms, 576 k-points, 45 empty bands): 2.8 min on 4 vCPUs (AMD EPYC)."]}}